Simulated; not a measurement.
{"formula": "Ca3Zn3Ga", "space_group": "C2/m", "property": "plasma frequency and Fermi velocity", "method": {"name": "r²SCAN", "program": "The DFT code and BoltzTraP2 26.3.1", "known_error": "In our tests on 28 metals, its plasma frequencies missed the measured ones by 13% in the median and were mostly too high, most of all in the magnets Fe and FeSn, at 1.7 and 2.6 times the measured."}, "notes": ["BoltzTraP2 interpolated the bands from 3727 irreducible k-points. The sums over the Fermi surface are at 300 K, without spin–orbit coupling. The plasma frequency is Drude's, unscreened. All electrons are taken to have one mean free path λ, which isn't calculated. Correlations that make electrons heavier are left out."], "structure": {"cell": {"a": 10.769, "b": 4.42, "c": 14.934, "beta": 109.83}, "sites": [["Ca", "4i", 0.0431, 0, 0.3903], ["Ca", "4i", 0.105, 0, 0.921], ["Ca", "4i", 0.2587, 0, 0.2339], ["Zn", "4i", 0.3674, 0, 0.4591], ["Zn", "4i", 0.4026, 0, 0.9213], ["Zn", "4i", 0.4428, 0, 0.7635], ["Ga", "4i", 0.2493, 0, 0.6052]], "relaxed_in": "r²SCAN", "starting_structure": "a calculated one from the Alexandria database"}, "values": {"plasma_frequency_eV": 3.57, "rms_fermi_velocity_1e5_m_per_s": 4.45, "resistivity_times_mean_free_path_1e-16_ohm_m2": 18.9, "lowest_plasma_frequency_eV": 2.26, "highest_plasma_frequency_eV": 4.54, "resistivity_times_mean_free_path_along_best_axis_1e-16_ohm_m2": 12.3, "resistivity_times_mean_free_path_along_worst_axis_1e-16_ohm_m2": 39.9}, "ground_state": {"method": "r²SCAN", "program": "dft", "energy_above_hull_meV_per_atom": 25, "magnetic_order": "none"}, "notes_on_the_results": {"notes": ["The plasma frequency is 4.54 eV along b, 3.53 at 7° from the normal to the ab plane and 2.26 at 7° from a, with a root mean square of 3.57. On their own k-mesh, these sums have 0.59 states per eV and atom at the Fermi level.", "The resistivity times λ is 12.3 × 10⁻¹⁶ Ω m² along b, 18.9 at 7° from the normal to the ab plane and 39.9 at 7° from a, with a harmonic mean of 18.9."]}, "run_times": {"this_property": ["r²SCAN single point with band energies, 10 runs (14 atoms, 144 k-points): from 25 s (bands at 82 k-points) to 94 s (bands at 1,864 k-points) on 16 vCPUs (AMD EPYC), summing to 8.8 min.", "BoltzTraP2, band interpolation and Boltzmann transport, 4 runs (14 atoms, 9 bands): from 3 s (82 irreducible k-points) to 12 s (1,564 irreducible k-points) on 4 vCPUs (AMD EPYC), summing to 23 s.", "BoltzTraP2, band interpolation and Boltzmann transport (14 atoms, 9 bands, 3,727 irreducible k-points): 39 s on 32 vCPUs (AMD EPYC).", "Together these used 2.7 vCPU-hours."]}}